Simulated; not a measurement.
{"step": "Cu(hfac)(cod)* + O* → Cu(CF3C(O)CC(CF3)O)(cod)* + OH*", "abbreviations": {"cod": "1,5-cyclooctadiene, C8H12", "hfac": "hexafluoroacetylacetonate, C5HO2F6"}, "face": "Cu(111)", "about": "Part of a network of reactions for the thermal atomic layer deposition of Cu on itself. The slab was cut from the crystal at rev-vdW-DF2's lattice (a = 3.608 Å), and is 6.2 Å thick, with its lowest 50% of atoms held. In rev-vdW-DF2's tests of this slab with Cl, CO and an adatom, a finer k-mesh than the energies' moved an energy of adsorption by up to 0.02 eV (1.4%), a wider cell (where the site was the same) by 0.03 eV (2.2%), and more held layers by 0.04 eV (3.0%), where the percentages are of those energies' mean size.", "method": "Plane-wave PAW DFT in our DFT code. rev-vdW-DF2 made the structures and vibrations, from starts that learned potentials proposed, and r²SCAN+rVV10, optB88-vdW and RPBE are single points on those structures. optB88-vdW is close kin to rev-vdW-DF2, so their agreement shows little, and RPBE has no dispersion, so it binds large fragments too weakly. A star marks what is adsorbed. Each fragment is alone in its cell on a clean face, where a film that grows is crowded and rough. Energies are electronic, with no zero-point energy unless they say so. The slab is Cu100, with its lowest 50 atoms held, in a cell of 1.41 nm² by 25 Å, with a dipole correction. Its k-mesh is 2×2 shifted for structures and 3×3 shifted for energies, which are extrapolated from a Gaussian smearing of 0.2 eV. Each energy had a search for lower electronic states. rev-vdW-DF2's also tested for a magnet, and the other methods have spin only where it found one. Wavenumbers are with the slab held still, so by the reduced mass the stretch of a bond to one of its atoms is too low, by up to about half where that atom is much the lighter. Reactants and products are each at their lowest found, and apart, from runs that aren't among those timed here. For a metal complex that any cycle doses, a whole silane, H2, O2, O3 and N2O, that is only among the forms in which it lands from the gas. Atoms count as bonded within 1.22 times the sum of their covalent radii plus 0.1 Å, and hollows of different stacking aren't told apart.", "search": "The learned potential PET-MAD began 18 scans and 40 guesses with the bonds half made, and refined the lowest, which it also tried at 24 other places. Another learned potential climbed from 32 copies of the lowest tops. DFT tried 4 of the lowest paths, and a lower one may exist. Moves between sites and conformers are taken to be faster than the step. One calculator jumped between all these structures, which is the likely cause of any warning on its trajectory's energy.", "known_errors": ["Against 15 barriers of small molecules on Ru, Rh, Ir and NiAl, derived from measurements (three are those of functionals that match molecular beams, one of them RPBE), the mean absolute error was 0.41 eV (46% of the mean size) in rev-vdW-DF2, 0.50 (55%) in r²SCAN+rVV10, 0.35 (39%) in optB88-vdW and 0.16 (18%) in RPBE. On average rev-vdW-DF2 put the 7 from the gas 0.56 eV (77%) too low, the 5 splittings on the surface 0.29 eV (31%) too low and the 3 recombinations 0.28 eV (22%) too high. In rev-vdW-DF2, 29 differences between them of over 0.2 eV (0.87 on average) were 58% off, and 86% had the right sign. So rev-vdW-DF2 missed our pass mark (0.2 eV and 25%, with differences under 50% off and 85% right in sign). RPBE met it. Trends between faces are barely tested. No measured case had a halogen, a precursor or a large ligand, or was on Mo or a silicide.", "In all 26 whole reactions that were checked against tabulated enthalpies (of metal halides, carbonyls and RuO₄), all four methods put the way from the gaseous precursor to the film too far uphill, by a mean 1.6 to 1.9 eV a molecule (47% to 57% of the mean size). Their spread doesn't show this error, and how it's shared among the steps is unknown.", "A random 162 steps were searched again on PET-MAD alone, about three times as hard and from another seed. In rev-vdW-DF2 its top was over 0.1 eV lower (about 14% of a typical barrier) in 24, and that much higher in 11. Only 10 of the lower ones were converged saddles that lead to the products, and those were at most 0.5 eV lower.", "As a test of the program alone, VASP made r²SCAN+rVV10 single points on the same structures for 1099 steps of smaller fragments without spin. Its barriers differed from our DFT code's by a mean 0.004 eV (0.6% of their mean size), and by at most 0.03."], "outcome": "The top is a saddle that was converged on DFT's forces, with a negative curvature along its mode. DFT relaxations from its two sides gave the structures before and after it. Those could stop at 0.05 eV/Å, so either may be a shelf and no true minimum.", "top_above_the_reactants_eV": {"rev-vdW-DF2": 0.46, "r²SCAN+rVV10": 0.33, "optB88-vdW": 0.54, "RPBE": 0.9, "range": "0.57 eV, 102% of their mean size (0.21 eV without RPBE)"}, "reaction_energy_eV": {"rev-vdW-DF2": -0.25, "r²SCAN+rVV10": -0.53, "optB88-vdW": -0.16, "RPBE": 0.44, "range": "0.97 eV, 281% of their mean size (0.37 eV without RPBE)", "signs": "differ, but only by RPBE's"}, "rates": {"about": "By transition-state theory, at kT/h over the highest in free energy of the top and the two sides, with no tunnelling, diffusion or count of equivalent paths. Where two fragments meet, a constant is per site, and is to be multiplied by both coverages. The adsorbate's atoms vibrate harmonically on a rigid slab, with imaginary modes and those under 50 cm⁻¹ raised to that, which understates the entropy of what is loosely bound.", "°C": [200, 300, 400], "forward": {"rev-vdW-DF2_zero_point_change_to_the_top_eV": -0.18, "rev-vdW-DF2_prefactor_over_the_top_at_300_°C_per_s": "2.7e+12", "log10_rate_constant_per_s": {"rev-vdW-DF2": [9.4, 10.0, 10.4], "r²SCAN+rVV10": [10.8, 11.1, 11.4], "optB88-vdW": [8.5, 9.3, 9.8], "RPBE": [4.8, 6.2, 7.1], "range": [6.0, 4.9, 4.3], "range_without_RPBE": [2.3, 1.8, 1.6]}}, "backward": {"rev-vdW-DF2_zero_point_change_to_the_top_eV": -0.1, "rev-vdW-DF2_prefactor_over_the_top_at_300_°C_per_s": "4.2e+12", "log10_rate_constant_per_s": {"rev-vdW-DF2": [6.2, 7.3, 8.1], "r²SCAN+rVV10": [4.6, 6.0, 6.9], "optB88-vdW": [6.3, 7.4, 8.2], "RPBE": [8.8, 9.5, 9.9], "range": [4.2, 3.5, 3.0], "range_without_RPBE": [1.7, 1.4, 1.3]}}}, "in_rev-vdW-DF2": {"apart": {"Cu(hfac)(cod)*": "Cu to 1 Cu", "O*": "O to 3 Cu", "Cu(CF3C(O)CC(CF3)O)(cod)*": "Cu to 3 Cu; C to 2 Cu; O to 1 Cu", "OH*": "O to 3 Cu"}, "along_the_path": {"before": {"eV_against_the_top_on_the_structures_mesh": -0.56, "parting_C24–H25_Å": 1.1, "forming_H25–O36_Å": 2.21, "bonded": "Cu to 1 Cu; O to 1 Cu; O to 3 Cu"}, "top": {"eV_against_the_top_on_the_structures_mesh": 0.0, "parting_C24–H25_Å": 1.39, "forming_H25–O36_Å": 1.23, "bonded": "Cu to 1 Cu; O to 1 Cu; C to 1 Cu; O to 3 Cu"}, "after": {"eV_against_the_top_on_the_structures_mesh": -0.38, "parting_C24–H25_Å": 2.44, "forming_H25–O36_Å": 0.98, "bonded": "Cu to 2 Cu; O to 1 Cu; C to 1 Cu; O to 2 Cu"}}, "at_the_top": {"bonds_to_the_slab_Å": {"Cu1–Cu(s)": [2.65], "O22–Cu(s)": [1.99], "C24–Cu(s)": [2.13], "O36–Cu(s)": [2.01, 2.12, 2.12]}, "own_bonds_Å": {"Cu1–C2": 2.05, "Cu1–C4": 2.11, "C2–C4": 1.39, "C4–C6": 1.51, "C6–C9": 1.54, "C9–C12": 1.5, "C12–C14": 1.35, "C14–C16": 1.5, "C2–C19": 1.5, "C16–C19": 1.54, "O22–C23": 1.27, "C23–C24": 1.41, "C24–H25": 1.39, "C24–C26": 1.42, "Cu1–O27": 2.08, "C26–O27": 1.26, "C26–C28": 1.55, "C28–F29": 1.36, "C28–F30": 1.35, "C28–F31": 1.35, "C23–C32": 1.55, "C32–F33": 1.36, "C32–F34": 1.35, "C32–F35": 1.36, "Cu1–O36": 2.01, "H25–O36": 1.23}, "bader_charge_e": -1.08, "bader_charges_e": {"Cu1": 0.67, "C2": -0.1, "C4": -0.12, "C6": 0.05, "C9": 0.04, "C12": -0.06, "C14": -0.05, "C16": 0.05, "C19": 0.05, "O22": -1.11, "C23": 0.82, "C24": -0.33, "C26": 0.86, "O27": -1.12, "C28": 1.74, "F29": -0.64, "F30": -0.64, "F31": -0.62, "C32": 1.74, "F33": -0.62, "F34": -0.62, "F35": -0.64, "O36": -1.08}, "work_function_eV": {"clean": 5.04, "with_it": 4.66}, "d_band_centre_of_the_bonded_atoms_when_clean_eV": -2.45, "largest_move_of_a_slab_atom_Å": 0.19, "wavenumbers_cm-1": "1128i 23 28 35 39 45 54 57 63 69 73 83 93 100 104 118 125 140 149 163 175 209 244 250 259 276 286 290 310 321 337 361 383 411 417 441 460 468 492 496 510 514 565 576 638 646 667 690 715 717 725 730 757 792 819 837 838 869 889 959 976 979 988 999 1030 1052 1059 1077 1079 1086 1112 1118 1144 1148 1173 1178 1218 1231 1246 1263 1289 1297 1304 1334 1340 1343 1361 1392 1406 1413 1430 1467 1501 1506 1511 1641 2874 2879 2909 2922 2930 2955 2963 2981 2983 3019 3037 3077", "structure_Å": "Cu1 0.00 0.00 2.42; C2 1.58 -0.62 3.56; H3 2.42 -0.17 3.00; C4 1.02 -1.75 3.00; H5 1.52 -2.09 2.07; C6 0.12 -2.80 3.63; H7 0.21 -3.72 3.02; H8 0.52 -3.06 4.62; C9 -1.37 -2.44 3.71; H10 -1.80 -2.55 2.70; H11 -1.89 -3.21 4.32; C12 -1.73 -1.07 4.21; H13 -2.68 -0.69 3.82; C14 -1.07 -0.28 5.07; H15 -1.51 0.70 5.29; C16 0.23 -0.58 5.77; H17 0.32 -1.64 6.00; H18 0.24 -0.05 6.74; C19 1.46 -0.10 4.97; H20 1.46 1.01 4.93; H21 2.38 -0.38 5.51; O22 -4.40 3.06 2.06; C23 -3.34 2.95 2.75; C24 -2.06 2.65 2.26; H25 -2.02 1.32 1.84; C26 -0.82 2.83 2.94; O27 0.14 2.01 2.95; C28 -0.46 4.18 3.62; F29 0.55 4.79 2.95; F30 -1.50 5.04 3.66; F31 -0.04 3.98 4.89; C32 -3.67 2.93 4.26; F33 -4.45 1.86 4.54; F34 -4.35 4.04 4.62; F35 -2.58 2.85 5.06; O36 -1.72 0.22 1.39; Cu(s) -0.47 0.84 -0.06; Cu(s) -4.42 3.03 0.07; Cu(s) -1.81 3.06 0.18; Cu(s) -1.86 -1.45 0.09; Cu(s) -3.18 0.76 -0.04"}}, "notes": ["Cu(hfac)(cod)* is taken as it lands from the gas, with no full bond from its Cu to the slab. A form with one may be much lower, and may be the one in which it lands on another face.", "Whatever has over nine atoms other than H is in a wider cell than the rest. Each energy is taken against its own cell's clean slab."], "run_times": ["a search for a fragment's poses with the learned potential PET-MAD (135 atoms): 1,754 s on 16 vCPUs (AMD EPYC).", "a search for a step's saddles with the learned potential PET-MAD (136 atoms): 3,207 s on 16 vCPUs (AMD EPYC).", "rev-vdW-DF2 search for a saddle and its ends in our DFT code, with the learned potential PET-MAD choosing the steps, 2 runs (136 atoms): 1,969 to 2,673 s each on 16 vCPUs (AMD EPYC).", "rev-vdW-DF2 relaxation of a slab in our DFT code (100 atoms): 52 s on 16 vCPUs (AMD EPYC).", "rev-vdW-DF2 single point on a slab in our DFT code, with a search for lower electronic states, 2 runs (100 atoms): 39 to 812 s each on 16 vCPUs (AMD EPYC, Intel Xeon).", "r²SCAN+rVV10 single point on a slab in our DFT code, with a search for lower electronic states, 2 runs (100 to 136 atoms): 264 to 542 s each on 16 vCPUs (AMD EPYC, Intel Xeon).", "optB88-vdW single point on a slab in our DFT code, with a search for lower electronic states, 2 runs (100 to 136 atoms): 163 to 194 s each on 16 vCPUs (AMD EPYC, Intel Xeon).", "RPBE single point on a slab in our DFT code, with a search for lower electronic states, 2 runs (100 to 136 atoms): 90 to 118 s each on 16 vCPUs (AMD EPYC, Intel Xeon).", "searches for saddles and their ends with a learned potential, and not DFT (136 atoms): 35 s on one shared H100.", "a run of our DFT code that needed more memory (136 atoms): 1,453 s on 16 vCPUs (Intel Xeon).", "rev-vdW-DF2 single point on a slab in our DFT code, with a search for lower electronic states (136 atoms): 973 s on 32 vCPUs (Intel Xeon).", "rev-vdW-DF2 force constants of an adsorbate by finite differences in our DFT code, 6 runs (136 atoms): 1,202 to 2,217 s each on 16 vCPUs (AMD EPYC, Intel Xeon)."]}